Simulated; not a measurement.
{"formula": "TeO2", "space_group": "P4_12_12", "property": "a dopant's or impurity's charge states, levels and formation energy", "of": {"defect": "interstitial Mg"}, "series": ["Guests between the atoms in TeO2 (P4_12_12)", "Mg between the atoms in different crystals"], "results": {"r²SCAN": {"method": {"name": "r²SCAN supercell at one k-point, searched from several starting structures in PBEsol, corrected for its size, and set against HSE06's band edges", "program": "VASP 6.6.1 for the supercells and the alignment of the band edges, and our DFT code for the host's permittivities, gap in HSE06 and competing phases, with our own scripts for the search, the relaxations and the size correction", "known_error": "As it's run here, against 10 measured levels of interstitials (all in Si or Ge), this method was 0.08 eV off on average, or 7% of the gap (18% at worst), where guessing mid-gap is 27% off. Any that it didn't find in the gap (2) count as at its edge. That passed our mark. The tests of the method as it's run here weren't blind: the calculation, and our rules for which values count, were refined after results on those cases had been seen, though nothing was fitted to them. Formation energies were checked only for 8 interstitial 3d metals in Si, and were 0.43 eV (16%) from measured ones on average, and mostly too low.", "formation_energies": "They are VASP's, and aren't shifted to our DFT code's, since no repeat in that code gave one. Only one of the host's elements is set by our DFT code's formation energy of the host. VASP's PAW files here are lighter, and on 247 binary compounds such files' formation energies differed from our DFT code's by 2% on average, but by up to 0.6 eV an ion in oxides."}, "values": {"stable_charges": null, "transition_levels": null, "formation_energy_with_fermi_level_at_valence_band_top_eV": null, "formation_energy_with_fermi_level_in_mid_gap_eV": null}}, "HSE06": {"method": {"name": "HSE06 supercell at one k-point, with the atoms relaxed from where r²SCAN left them after a search in PBEsol, and corrected for its size", "program": "Our DFT code, after the semilocal runs in VASP 6.6.1, with our own scripts for the search, the relaxations and the size correction", "known_error": "As it's run here, against 9 measured levels of interstitials (all in Si or Ge), this method was 0.13 eV off on average, or 12% of the gap (28% at worst), where guessing mid-gap is 26% off. Any that it didn't find in the gap (2) count as at its edge. That missed our pass mark, since it lacked over a fifth of the levels. It gave no value for 1 more. The tests of the method as it's run here weren't blind: the calculation, and our rules for which values count, were refined after results on those cases had been seen, though nothing was fitted to them."}, "values": {"stable_charges": null, "transition_levels": null}}, "DD-RSH-CAM": {"method": {"name": "DD-RSH-CAM supercell at one k-point, with the atoms relaxed from where r²SCAN left them after a search in PBEsol, and corrected for its size", "program": "Our DFT code, after the semilocal runs in VASP 6.6.1, with our own scripts for the search, the relaxations and the size correction", "known_error": "As it's run here, against 9 measured levels of interstitials (all in Si or Ge), this method was 0.23 eV off on average, or 20% of the gap (54% at worst), and mostly too high, where guessing mid-gap is 26% off. Any that it didn't find in the gap (2) count as at its edge. That missed our pass mark, since it lacked over a fifth of the levels. It gave no value for 1 more. The tests of the method as it's run here weren't blind: the calculation, and our rules for which values count, were refined after results on those cases had been seen, though nothing was fitted to them."}, "values": {"stable_charges": null, "transition_levels": null}}}, "agreement": "No functional gave this defect settled charges or levels, so there are none to compare.", "explaining_quantities": {"about": "These are for the first supercell, and the charges that came out stable, except those whose energy is only an estimate. Each functional relaxes from the last one's structure, and stops once it's predicted to gain under 8 meV more (16 in r²SCAN, after its first step), so distances may be a few hundredths of an Å off its own minimum, or still the last one's. One k-point can split bonds that should be equal, by as much as 6% for a soft centre in a narrow gap, and so a splitting of that size doesn't show a real distortion. A guest's move off its site may be false too. Orbitals are Kohn–Sham ones at the supercell's one k-point, which misses the band edges, and count from that functional's own valence-band top with no correction for the cell's charge, so they aren't transition levels. The nearest atoms needn't all be bonded.", "host_band_edges_on_r²SCAN's_structure_with_the_mean_potentials_aligned": {"r²SCAN": {"valence_band_top_eV": 0.0, "conduction_band_bottom_eV": 3.41}, "HSE06": {"valence_band_top_eV": -0.56, "conduction_band_bottom_eV": 3.61}}, "r²SCAN": {"moments_and_shares": "within VASP's atomic spheres", "by_charge": {"+2": {"is_settled": false, "nearest_atoms_Å": {"O": [1.93, 2.04, 2.07, 2.11, 2.16]}, "largest_move_of_a_host_atom_Å": 0.38, "the_cell's_moment_μB": 0, "highest_filled_orbital": {"eV": -0.13, "percent_on_the_guest": 0}, "lowest_empty_orbital": {"eV": 3.51, "percent_on_the_guest": 1}}, "-2": {"is_settled": false, "nearest_atoms_Å": {"O": [1.92, 2.02, 2.04, 2.15]}, "largest_move_of_a_host_atom_Å": 1.29, "the_cell's_moment_μB": 0, "highest_filled_orbital": {"eV": 0.91, "percent_on_the_guest": 0}, "lowest_empty_orbital": {"eV": 3.12, "percent_on_the_guest": 0}}}}}, "structure": {"host": {"relaxed_in": "r²SCAN", "relaxed_by": "our DFT code", "cell": {"a": 4.844, "c": 7.703}, "sites": [["Te", "4a", 0.0299, 0.0299, 0], ["O", "8b", 0.1388, 0.2619, 0.1841]], "starting_structure": "a measured one from the Crystallography Open Database"}, "defect_in_r²SCAN": {"supercell_vectors_Å": [[-9.689, 0.0, 0.0], [0.0, -9.689, 0.0], [-4.844, -4.844, 7.703]], "the_16_nearest_atoms_from_the_guest_by_charge_Å": {"+2, not settled": [["O", -0.92, -1.7, -0.06], ["O", 1.12, 1.32, -1.09], ["O", -1.75, 0.78, 0.79], ["O", 0.92, -0.83, 1.71], ["O", -1.21, 0.29, -1.77], ["Te", -2.7, -0.05, -0.64], ["Te", 2.8, -0.3, -0.61], ["Te", -0.23, 2.51, 1.51], ["Te", -0.38, -2.79, 1.38], ["Te", 0.02, 2.08, -2.44], ["O", 3.17, 0.87, 0.81], ["O", -0.78, 3.44, -0.02], ["O", 1.57, -1.44, -2.94], ["O", 1.21, -3.39, -1.09], ["Te", 2.11, -0.34, 3.11], ["Te", 0.02, -2.89, -2.47]], "-2, not settled": [["O", 1.05, -1.6, 0.13], ["O", 1.6, 0.88, -0.86], ["O", -0.73, 1.63, 0.98], ["O", -0.62, -0.92, -1.84], ["O", 1.62, 0.73, 1.8], ["Te", -2.8, 0.22, 0.49], ["Te", 0.47, 2.53, -1.51], ["Te", 0.63, -2.67, -1.36], ["O", -2.57, 0.77, -1.53], ["Te", 3.08, 0.56, 0.55], ["Te", 0.3, 2.29, 2.41], ["O", -1.18, -1.42, 3.03], ["O", -1.01, -3.26, 1.09], ["Te", -1.9, -0.31, -3.14], ["Te", 0.25, -2.79, 2.4], ["O", 1.09, 3.6, -0.09]]}}}, "notes": {"on all the methods": ["Charges from +2 to −4 were calculated, in a supercell of 48 atoms whose images lie 9.7 Å apart. There, at one mean-value k-point, away from Γ, VASP relaxed 22 defect structures with PBEsol, and then, with r²SCAN, the best at each charge that the defect held. A relaxation stops, often at its first step in the second functional, once it is predicted to gain under 4 meV more in the first or 8 meV in the second (16 after its first step), and that gain is counted. One that runs out of steps may have up to 50 meV left. The size correction (after Kumagai and Oba) uses a static permittivity of 19 to 24 by axis.", "Only its likeliest places were calculated, so a lower one may have been missed.", "A guest that takes a host atom's site, and leaves that atom between the others, can count as this defect too, but the search often misses such forms. The values aren't compared with those of the two as separate defects, which may cost less.", "Every value leaves out spin–orbit coupling, which in r²SCAN narrows the host's gap by 0.09 eV (3%).", "The host was relaxed with its symmetry kept. On a coarser k-mesh that both codes took, VASP's gap with the supercell's PAW files differs from our DFT code's in HSE06 by +0.014 eV (+0.3%), and in DD-RSH-CAM by −0.061 eV (−1.2%). The conduction-band bottom is set by our DFT code's gap, so depths below it from VASP's cells would change by as much against VASP's own.", "DD-RSH-CAM's share of exact exchange comes from the electronic permittivity in r²SCAN, and wasn't made self-consistent. Fitted to the screening in the random-phase approximation on r²SCAN's bands, its inverse range is 1.34 Å⁻¹.", "The search can miss a lower structure. In the quickest 59 settled defects of a random sample, twelve further random starting structures at each charge that they held lowered the least energy at some Fermi level by over 0.1 eV in 8, in r²SCAN's first supercell, and by up to 1.3 eV (26% of that gap). This record's search had no such random structures.", "To scale any error here, 0.1 eV is 2.4% of this crystal's gap in HSE06. The tests and other runs of ours that the methods' notes cite mostly used earlier builds of the programs."], "on r²SCAN": ["The band edges are HSE06's, by our DFT code, 4.2 eV apart, with the top placed by VASP. Aligned by the mean electrostatic potential, HSE06's valence-band top lies 0.56 eV below r²SCAN's, and its conduction-band bottom 0.20 eV above r²SCAN's, whose gap is 3.41 eV with the supercell's settings. Unless it is said below, a deep level stays put while those edges move, so its depth changes by that edge's shift.", "The defect's levels aren't settled, since at a charge of −3 and −4 a rearrangement reached the far half of the cell. Started from the same rearrangement, the perfect supercell gains nothing that matters in PBEsol, so the rearrangement is the defect's own, and reaches too far for this cell.", "The study goes on without counting those runs of the defect, so none of the numbers below is settled. That leaves no calculated state at a charge of −3 and −4, though one there may be stable. It may lie far lower, so any formation energy below may be far too high, and any charge beyond those that were calculated is a guess. As the Fermi level rises through the gap, the defect's charge goes from +2 to −2. (+2/−2) lies 2.85 eV above the valence-band top and 1.32 eV below the conduction-band bottom. It takes more than one electron at once (negative U), and there the charge +1 lies 0.22 eV higher with its electron self-trapped (and its self-interaction taken out), 0 lies 0.21 eV higher and −1 lies 0.58 eV higher.", "At a charge of +2, it has 5 O at 1.93 to 2.16 Å. At a charge of −2, it has 4 O at 1.92 to 2.15 Å, and one O atom has moved 1.3 Å off its site.", "Formation energy, not settled: 2.45 eV with the Fermi level in mid-gap (−1.72 eV at the valence-band top and 1.33 eV at the conduction-band bottom), under the conditions of growth that favour the defect most, with a chemical potential, counted from the element at 0 K, of −4.99 eV for Mg, in equilibrium with elemental Te and solid Mg₂Te₃O₈ from the Materials Project. Where the energy is below zero, the defect would form until it had moved the Fermi level.", "At a charge of +1 the defect can capture a hole from the valence-band top, which frees 3.07 eV. Its luminescence isn't settled, since its levels aren't, so these numbers are only for information. The atoms then move, by 5.9 amu^½ Å in mass-weighted distance, and give 1.90 eV to phonons, so the emission peaks at 1.16 eV. Of that relaxation, 0.32 eV is the correction for the cell's size, mostly for the ions' polarisation beyond it. The motion and its forces are only those within the cell. By the forces that set off that motion, the phonons' mean energy is 37 meV, and so the Huang–Rhys factor is 52. That makes the band 0.62 eV wide at half its height in the cold, and 0.80 eV at 300 K. The two states' parabolas cross 0.18 eV up, which is the classical barrier to capture without light. Any error in HSE06's gap passes into these energies. This capture is at the level (+2/+1), 3.07 eV above the valence-band top and 1.10 eV below the conduction-band bottom. That isn't among the levels above, since the state at a charge of +1 misses being stable by 0.22 eV where it comes nearest. In that state the electron traps itself. 38% of its orbital is on one Te, with 37% in all on two O nearby. The Te's 4 bonds to O, of 1.86 to 2.42 Å, lengthen by between 0.02 and 0.16 Å. At one O, the angle between its two bonds closes from 139° to 115°.", "At a charge of 0, −2 and −4 at least one starting structure didn't settle, or moved atoms too far out for this cell, and is left out. At a charge of −2 the defect has more electrons than its kind usually holds. The extra electrons may be trapped on the host's atoms beside it, and no run shows whether they would be lower if trapped far away.", "These further numbers aren't settled. States at a charge of −3 and −4 aren't counted, since a rearrangement reached the far half of the cell. If they are counted, then by r²SCAN's own states, at +2, +1, 0, −1, −2, −3 and −4, without the trapped one, (−2/−4) lies 0.90 eV below the conduction-band bottom, and the uncounted state at a charge of −3 misses being stable by 0.39 eV.", "The chemical potentials rest on energies at 0 K in r²SCAN, by our DFT code, of the elements, the host and any competing phases, each relaxed within its symmetry and searched for lower magnetic states in small cells. Those phases were picked from lists of known and predicted crystals by earlier calculations and learned potentials' estimates, so one may have been missed. Unmeasured cells that seem to be only the host with a little of the guest weren't counted.", "Only the nearest neighbours are listed, so longer bonds may be left out."], "on HSE06": ["The defect's levels aren't settled, since at a charge of −3 and −4 a rearrangement reached the far half of the cell. Started from the same rearrangement, the perfect supercell gains nothing that matters in PBEsol, so the rearrangement is the defect's own, and reaches too far for this cell. The study goes on without counting those runs of the defect, so none of the numbers below is settled. That leaves no calculated state at a charge of −3 and −4, though one there may be stable. It may lie far lower, so any formation energy below may be far too high, and any charge beyond those that were calculated is a guess.", "Our DFT code then relaxed the perfect cell and eight of the defect's structures in HSE06, on the same lattice. The perfect cell's atoms moved by up to 0.02 Å, which gained 0.09 eV, and the defect's structures were given the same moves beforehand. The valence-band top and the gap of 4.20 eV are HSE06's by our DFT code for the crystal's own cell, whose atoms were relaxed likewise, but on a k-mesh and with its symmetry kept. That widened the gap by 0.03 eV.", "At each structure's end our DFT code searched for a lower electronic state, with the net spin free. The atoms were held in that search, so it can miss a state that is lower only once they have moved. For the states that count it found none more than 0.03 eV lower.", "Its levels in HSE06 aren't settled, since not every run finished soundly.", "Counting from the valence-band top, the study from r²SCAN's energies, in HSE06's gap of 4.17 eV on r²SCAN's structure, has (+2/−2) at 2.85 eV.", "These further numbers aren't settled. States at a charge of −3 and −4 aren't counted, since a rearrangement reached the far half of the cell before the hybrid's own relaxation. A state at a charge of −1 isn't counted, since in the hybrid even the atoms far from the defect moved a long way. If they are counted, then by HSE06's own states, at +2, +1, 0, −1, −2, −3 and −4, (+2/−2) lies 1.42 eV below the conduction-band bottom, (−2/−4) lies 1.03 eV below the conduction-band bottom, the metastable (+2/+1) lies 0.70 eV below the conduction-band bottom, the uncounted state at a charge of −3 misses being stable by 0.49 eV and the uncounted state at a charge of −1 misses being stable by 0.57 eV."], "on DD-RSH-CAM": ["The defect's levels aren't settled, since at a charge of −3 and −4 a rearrangement reached the far half of the cell. Started from the same rearrangement, the perfect supercell gains nothing that matters in PBEsol, so the rearrangement is the defect's own, and reaches too far for this cell. The study goes on without counting those runs of the defect, so none of the numbers below is settled. That leaves no calculated state at a charge of −3 and −4, though one there may be stable. It may lie far lower, so any formation energy below may be far too high, and any charge beyond those that were calculated is a guess.", "Our DFT code then relaxed the perfect cell and eight of the defect's structures in DD-RSH-CAM, on the same lattice. The perfect cell's atoms moved by up to 0.05 Å, which gained 0.74 eV, and the defect's structures were given the same moves beforehand. The valence-band top and the gap of 4.97 eV are DD-RSH-CAM's by our DFT code for the crystal's own cell, whose atoms were relaxed likewise, but on a k-mesh and with its symmetry kept. That widened the gap by 0.08 eV. DD-RSH-CAM's share of exact exchange falls from 100% at short range to 20% at long range, which is the inverse of the crystal's electronic permittivity, and is half way between at 0.4 Å.", "At each structure's end our DFT code searched for a lower electronic state, with the net spin free. The atoms were held in that search, so it can miss a state that is lower only once they have moved. For the states that count it found none more than 0.03 eV lower.", "Its levels in DD-RSH-CAM aren't settled, since not every run finished soundly.", "Counting from the valence-band top, the study from r²SCAN's energies, in HSE06's gap of 4.2 eV, has (+2/−2) at 2.85 eV. That puts (+2/−2) 1.32 eV below HSE06's conduction-band bottom.", "These further numbers aren't settled. States at a charge of −1 and −2 aren't counted, since in the hybrid even the atoms far from the defect moved a long way. States at a charge of −3 and −4 aren't counted, since a rearrangement reached the far half of the cell before the hybrid's own relaxation. If they are counted, then by DD-RSH-CAM's own states, at +2, +1, 0, −1, −2, −3 and −4, (+2/−2) lies 1.75 eV below the conduction-band bottom, (−2/−4) lies 1.38 eV below the conduction-band bottom, the metastable (+2/+1) lies 0.96 eV below the conduction-band bottom, the uncounted state at a charge of −3 misses being stable by 0.46 eV and the uncounted state at a charge of −1 misses being stable by 0.70 eV."]}, "run_times": ["HSE06 single point, with a search for lower states, in our DFT code (48 atoms): 451 s on 8 vCPUs (Intel Xeon).", "HSE06 relaxation, with a search for lower states, in our DFT code, 9 runs (48 to 49 atoms): 241 to 708 s each on 8 vCPUs (AMD EPYC, Intel Xeon).", "HSE06 band edges of the host in our DFT code (12 atoms): 13 s on 16 vCPUs (AMD EPYC).", "HSE06 relaxation of the host's own cell in our DFT code (12 atoms): 64 s on 8 vCPUs (Intel Xeon).", "HSE06 band edges of the host in our DFT code (12 atoms): 73 s on 8 vCPUs (Intel Xeon).", "DD-RSH-CAM single point, with a search for lower states, in our DFT code (48 atoms): 229 s on 8 vCPUs (AMD EPYC).", "DD-RSH-CAM relaxation, with a search for lower states, in our DFT code, 9 runs (48 to 49 atoms): 555 to 3,998 s each on 8 vCPUs (AMD EPYC, Intel Xeon).", "DD-RSH-CAM band edges of the host in our DFT code (12 atoms): 32 s on 16 vCPUs (AMD EPYC).", "DD-RSH-CAM relaxation of the host's own cell in our DFT code (12 atoms): 380 s on 8 vCPUs (Intel Xeon).", "DD-RSH-CAM band edges of the host in our DFT code (12 atoms): 66 s on 8 vCPUs (AMD EPYC)."]}